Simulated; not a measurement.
{"formula": "Sn2P2Se6", "space_group": "P2_1/c", "property": "point defect", "of": {"defect": "interstitial H"}, "method": {"name": "DD-RSH-CAM supercell at one k-point, with the atoms held where r²SCAN+rVV10 left them after a search in PBEsol, and corrected for its size", "program": "VASP 6.6.1, with our DFT code for the band gap and the permittivities, and pydefect 0.10.1 for the correction", "known_error": "Hydrogen's levels were 0.13 eV from measured ones on average in eight semiconductors."}, "notes": ["Charges from +1 to −3 were calculated, in a supercell of 60 atoms whose images lie 10.3 Å apart. There, at one mean-value k-point, away from Γ, VASP relaxed 20 defect structures with PBEsol, and then, with r²SCAN+rVV10, the best at each charge that the defect held. A relaxation stops, often at its first step in the second functional, once it is predicted to gain under 4 meV more in the first or 8 meV in the second, and that gain is counted. One that runs out of steps may have up to 50 meV left. The size correction (after Kumagai and Oba) uses a static permittivity of 29 to 60 by axis.", "VASP then ran DD-RSH-CAM on six of the defect's structures and on the perfect cell, with the atoms held. Those are the states that were stable in r²SCAN or might become so, and the hybrid hasn't tested any other charge. The valence-band top is the perfect cell's highest level, moved by r²SCAN's step from its k-point to the true top, and the gap of 1.7 eV is DD-RSH-CAM's by our DFT code. These values leave out spin–orbit coupling, which narrows the ground state's gap by 0.03 eV. DD-RSH-CAM's share of exact exchange falls from 100% at short range to 10% at long range, which is the inverse of the crystal's electronic permittivity, and is half way between at 0.4 Å.", "The study in r²SCAN has these doubts. A charge more negative than −1 would be unusual for this defect, and isn't counted. Its last electrons may be trapped on the host's atoms beside it. Whether a charge more negative than −1 is stable isn't known, since that turns on an energy that this method can't give. The hybrid ran only on its structures, so a level beside a charge of −3 isn't settled here either.", "Only its likeliest places were calculated, so a lower one may have been missed. Only the nearest neighbours are listed, so longer bonds may be left out.", "The remaining notes are on the crystal's structure and ground state.", "The gap in r²SCAN+rVV10 is typically 20 to 30% too narrow, by our tests."], "caution": "Some of these results are doubtful; see the notes after them.", "structure": {"cell": {"a": 6.852, "b": 7.673, "c": 11.909, "beta": 124.36}, "sites": [["Sn", "4e", 0.2482, 0.128, 0.2891], ["P", "4e", 0.1224, 0.6062, 0.0673], ["Se", "4e", 0.1048, 0.1881, 0.9412], ["Se", "4e", 0.2912, 0.6985, 0.9646], ["Se", "4e", 0.3783, 0.0065, 0.7669]], "relaxed_in": "r²SCAN+rVV10", "starting_structure": "a measured one from the Crystallography Open Database"}, "values": {"host_band_gap_eV": 1.72, "stable_charges": [1, -1], "further_charges_may_be_stable": true, "transition_levels": [{"charges": "+1/-1", "above_valence_band_eV": 1.11, "below_conduction_band_eV": 0.62}]}, "ground_state": {"method": "r²SCAN+rVV10", "program": "our DFT code", "energy_above_hull_meV_per_atom": 12, "magnetic_order": "none"}, "notes_on_the_results": {"notes": ["As the Fermi level rises through the gap, the defect's charge seems to go from +1 to −1, then −3. (+1/−1) lies 1.11 eV above the valence-band top and 0.62 eV below the conduction-band bottom. It takes more than one electron at once (negative U), and there the charge 0 lies 0.56 eV higher. (−1/−3) isn't settled, and came out 1.70 eV above the valence-band top and 0.03 eV below the conduction-band bottom. It takes more than one electron at once (negative U), and there the charge −2 lies 0.39 eV higher.", "Counting from the valence-band top, the study from r²SCAN+rVV10's energies, in HSE06's gap of 1.7 eV, has (+1/−1) at 0.95 eV; (−1/−3) at 1.57 eV. That puts (+1/−1) 0.76 eV and (−1/−3) 0.14 eV below HSE06's conduction-band bottom. Not all of that study's levels are settled.", "At a charge of +1, it has 1 Se at 1.52 Å. At a charge of −1, it has 1 P at 1.41 Å. At a charge of −3, it has 1 P at 1.42 Å.", "That near the conduction-band bottom, and at so high a charge, (−1/−3) may not lie in the gap at all, given the error of the correction for the cell's size.", "Another form of this crystal is 2 meV per atom lower, so this one may be unstable to a distortion that this supercell can't hold."]}, "run_times": {"this_property": ["Our DFT code, r²SCAN DFPT permittivity and Born charges with their ground state (20 atoms, 36 k-points, further k-points of its own for the field's response): 3.1 min on 16 vCPUs (AMD EPYC).", "Our DFT code, RPA@r²SCAN dielectric matrix at one q-point with its ground state (20 atoms, 2 k-points, 2,156 empty bands, 100 eV screening cutoff): 2.0 min on 16 vCPUs (AMD EPYC).", "Our DFT code, DD-RSH-CAM single point (20 atoms, 36 k-points): 2.5 min on 32 vCPUs (AMD EPYC).", "Our DFT code, DD-RSH-CAM's screened stand-in single point with band energies (20 atoms, 36 k-points, bands at 6 k-points): 6.6 min on 32 vCPUs (AMD EPYC).", "Our DFT code, r²SCAN single point (20 atoms, 24 k-points): 20 s on 4 vCPUs (AMD EPYC).", "Our DFT code, r²SCAN single point (20 atoms, 72 k-points): 13 s on 16 vCPUs (AMD EPYC).", "Our DFT code, r²SCAN single point with band energies, 3 runs (20 atoms, 24 k-points): from 14 s (bands at 44 k-points) to 22 s (bands at 71 k-points) on 16 vCPUs (AMD EPYC), summing to 52 s.", "Our DFT code, HSE06 single point with band energies (20 atoms, 36 k-points, bands at 6 k-points): 5.8 min on 32 vCPUs (AMD EPYC).", "Our DFT code, r²SCAN single point with band energies (20 atoms, 36 k-points, bands at 4 k-points): 24 s on 4 vCPUs (AMD EPYC).", "Our DFT code, r²SCAN DFPT Γ-point phonons, permittivity and Born charges with their ground state (20 atoms, 36 k-points, further k-points of its own for the field's response): 3.4 min on 16 vCPUs (AMD EPYC).", "Our DFT code, r²SCAN DFPT Γ-point phonons with their ground state (20 atoms, 120 k-points): 3.2 min on 16 vCPUs (AMD EPYC).", "pydefect, finite-size charge corrections, 43 runs: 2 to 4 s each on 4 vCPUs, summing to 99 s.", "Its runs, timed or not, include those on the perfect crystal, and the semilocal search for the defect's structures."]}}